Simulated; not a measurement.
{"formula": "VCoNiIr", "space_group": "Pmmm", "property": "magnetocrystalline anisotropy and orbital moments", "method": {"name": "r²SCAN with spin–orbit coupling, in the projected form, by second variation, summed by tetrahedra", "program": "dft", "known_error": "On 20 ferromagnetic metals in our tests, given their measured structures and orders, it had the measured easy direction for 16 and the anisotropy constant within a factor of two for 10, but another order can reverse its sign. r²SCAN has no unique form for spins that can tilt. On 60 random magnets with small cells, in the DFT code but with smearing, older PAW data and coarser k-meshes, the spin–orbit part in its multicollinear form, which we trust less, differed from the projected form's by a median of 21%, and had the other sign for 6. In the projected form, second variation came within 10% of self-consistent runs for 56 of the 58 of those that had both."}, "notes": ["In the calculated order, spins are opposed in all of the Co–V pairs at 2.57 Å and in none of the Co–Co pairs at 3.60 Å. The real crystal's pattern can be another.", "The anisotropy field is 2K/M, the magnetic hardness is √(K/μ₀M²), and the bound on the energy product is for a coercivity as large as that field.", "With so heavy an element, second variation can be a third off a self-consistent result.", "The anisotropy is for 0 K, and includes the dipolar energy. We haven't tested the orbital moments against measurements.", "The remaining notes are on the crystal's structure and ground state.", "r²SCAN puts the magnetic metals Cr, Fe and Co too low in energy beside many of their compounds, so one that has been made can seem unstable, most of all where that element is among its competing phases.", "r²SCAN can give a metal moments that are too large, or that the real one lacks, and can choose the wrong order."], "structure": {"cell": {"a": 3.599, "b": 3.636, "c": 3.678}, "sites": [["V", "1a", 0, 0, 0], ["Co", "1d", 0.5, 0, 0.5], ["Ni", "1g", 0, 0.5, 0.5], ["Ir", "1f", 0.5, 0.5, 0]], "relaxed_in": "r²SCAN", "starting_structure": "a calculated one from the Alexandria database"}, "values": {"anisotropy_constant_MJ_per_m3": 2.8, "anisotropy_energy_meV_per_magnetic_atom": 0.42, "easy_axis": "b", "hard_axis": "a", "direction_is_clear_of_the_k_point_error": true, "anisotropy_field_T": 34, "magnetic_hardness_parameter": 9.03, "bound_on_the_energy_product_kJ_per_m3": 9, "spin_magnetisation_T": 0.21, "orbital_moments_μB": {"spins along b": {"V": -0.018, "Co": 0.072, "Ni": 0.001, "Ir": 0.049}, "spins along c": {"V": -0.026, "Co": 0.07, "Ni": 0.005, "Ir": 0.048}}}, "ground_state": {"method": "r²SCAN", "program": "dft", "energy_above_hull_meV_per_atom": 21, "magnetic_order": "ferrimagnetic"}, "notes_on_the_results": {"notes": ["Spin–orbit coupling is added to the collinear state by second variation. In r²SCAN the spin moments within atomic spheres are V −0.88, Co 1.51, Ni 0.22, Ir 0.25 μB. The magnetic atoms are taken to be those of V and Co.", "The easiest direction is b. Spins along c cost 0.42 meV per magnetic atom more, and along a, the hardest, 0.51. The barrier between the first two is K = 2.80 MJ/m³, to within about 0.11 from the k-points and how they are summed.", "In meV per magnetic atom, the energy along c less that along b is made of +0.41 from spin–orbit coupling in second variation with smearing, +0.00 from removing the smearing and +0.01 from the dipolar fields between the atoms (without a sample's shape). Half the change in each element's spin–orbit energy is V −0.05, Co −0.03, Ni −0.01, Ir +0.55. That splits what two elements cause together equally between them, and would add up to the first part if second order were exact.", "Orbital moments are means over a site's atoms, projected on orthogonalised (Löwdin) atomic orbitals, in second variation, and positive where parallel to the atom's spin.", "The dipolar part is summed over the spin density of the run without spin–orbit coupling. It leaves out each atom's field on itself, taking an atom to be all the points that lie nearest to it.", "In its projected form, r²SCAN sees the spin density only along the direction that is being tested, so a tilt of the spins away from that direction has no exchange field.", "The finest k-mesh has 23,328 points. The directions' energies are summed on it by tetrahedra, which have no smearing but converge more slowly with the k-mesh. The density, the spin and orbital moments and the elements' shares have a Gaussian smearing of 0.1 eV. The PAW data and the cutoff, of 627 eV, are the defaults of the DFT code."]}, "run_times": {"this_property": ["r²SCAN single point (4 atoms, 864 k-points, spin-polarised): 12 s on 4 vCPUs (Intel Xeon).", "NumPy and SciPy, dipolar sum over the spin density: 1 s on 4 vCPUs (Intel Xeon).", "r²SCAN single point with force-theorem magnetic anisotropy, continued from the converged state, 2 runs (4 atoms, 864 k-points, spin-polarised): 94 s (6,912-point k-mesh for the non-self-consistent bands) and 4.2 min (23,328-point k-mesh for the non-self-consistent bands) on 4 vCPUs (Intel Xeon).", "Together these used 24 vCPU-minutes."]}}